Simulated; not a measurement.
{"series": "Exchange of hydroxide, oxide or water for H₂O₂, to give M(VI) with 1 × peroxide, at a net charge of 0", "what_changes": "the element M", "about": "These values are gathered from the members' own records, and the series may have further members that aren't given here. A pair of members is compared in the methods that have both. The methods disagree on it if two put it in opposite orders, each by more than any stated margin, and it's otherwise too close to tell if one is within that margin. Signs are counted likewise. A percentage is null where the mean size is within the margin. Agreement between methods doesn't show that they're right.", "quantities": [{"quantity": "log₁₀ K of exchange, with 12 outer waters", "methods_and_checks": ["Single points in def2-TZVPD and SMD water, with any CCSD(T) in a local approximation (DLPNO) and near its basis limit, on B3LYP-D4's structures and vibrations of the lowest forms that a learned potential proposed, at 25 °C. Any CCSD(T) has ωB97M-V's outer waters. All methods share their arrangements, which scatter by about 6 kJ/mol a solute, so small differences between members may be chance. We found too few measured constants of this sort to check it. As a rough guide, this is the check of our binding constants. Against 553 binding constants that were measured, or follow from measured constants, ωB97M-V's values with 12 outer waters were 2.5 powers of ten off on average (50% of their mean size), with a mean error of +1.8.", {"for": ["Cr", "Mo", "W"], "about": "The local approximation can err more for a metal's oxo ions than for other species. On seven such reactions it was within 0.04 eV of canonical CCSD(T) for four, and off by 1.0, 2.2 and 2.3 powers of ten for the rest, the last being for HMnO₄'s pKa with no outer waters, which it puts at −2.0 against the canonical −4.3 (about 50% off)."}], "members": [{"member": "Cr", "note": "[CrO₂(OH)₂] + H₂O₂ ⇌ [CrO₂(O₂)(H₂O)] + H₂O. Its record lists a doubt.", "ωB97M-V": 6.4, "PBE0-D3(BJ)": 7.0, "r²SCAN-D4": 7.1, "CCSD(T)": 10.6}, {"member": "Mo", "note": "[MoO₂(OH)₂(H₂O)] + H₂O₂ ⇌ [MoO₂(O₂)(H₂O)₂] + H₂O.", "ωB97M-V": 6.1, "PBE0-D3(BJ)": 6.4, "r²SCAN-D4": 7.5, "CCSD(T)": 8.2}, {"member": "Ru", "note": "[RuO(OH)₄] + H₂O₂ ⇌ [RuO(O₂)(OH)₂(H₂O)] + H₂O. For a cluster of [RuO(O₂)(OH)₂(H₂O)]: Its O₂ has a spin population of 1.0 in ωB97M-V, and so is largely a radical. The centre's oxidation state is only formal. Its record lists a doubt.", "ωB97M-V": 11.1, "PBE0-D3(BJ)": 11.2, "r²SCAN-D4": 4.5}, {"member": "W", "note": "[WO₂(OH)₂(H₂O)₂] + H₂O₂ ⇌ [WO(O₂)(OH)₂(H₂O)₂] + H₂O.", "ωB97M-V": 3.6, "PBE0-D3(BJ)": 2.8, "r²SCAN-D4": 4.3, "CCSD(T)": 3.7}], "agreement": {"margin": 0.5, "all methods": {"on_each_member's_sign": {"agree": 4, "disagree": 0}, "on_each_pair's_order": {"agree": 2, "disagree": 2, "too_close_to_tell": 2}}, "PBE0-D3(BJ) against ωB97M-V": {"on_each_member's_sign": {"agree": 4, "disagree": 0}, "on_each_pair's_order": {"agree": 5, "disagree": 0, "too_close_to_tell": 1}, "mean_difference": 0.05, "mean_absolute_difference_as_percent_of_the_mean_size": 6.6, "mean_absolute_difference_in_changes_between_members_as_percent_of_their_mean_size": 19.3}, "r²SCAN-D4 against ωB97M-V": {"on_each_member's_sign": {"agree": 4, "disagree": 0}, "on_each_pair's_order": {"agree": 2, "disagree": 2, "too_close_to_tell": 2}, "mean_difference": -0.95, "mean_absolute_difference_as_percent_of_the_mean_size": 34.6, "mean_absolute_difference_in_changes_between_members_as_percent_of_their_mean_size": 105.3}, "CCSD(T) against ωB97M-V": {"on_each_member's_sign": {"agree": 3, "disagree": 0}, "on_each_pair's_order": {"agree": 2, "disagree": 0, "too_close_to_tell": 1}, "mean_difference": 2.13, "mean_absolute_difference_as_percent_of_the_mean_size": 39.8, "mean_absolute_difference_in_changes_between_members_as_percent_of_their_mean_size": 146.4}}}, {"quantity": "log₁₀ K of exchange, with no outer waters", "methods_and_checks": ["Single points in def2-TZVPD and SMD water, with any CCSD(T) in a local approximation (DLPNO) and near its basis limit, on B3LYP-D4's structures and vibrations of the lowest forms that a learned potential proposed, at 25 °C. Each species' form was chosen by ωB97M-V, allowing for outer waters, and so needn't be its lowest without them, or in another method. We found too few measured constants of this sort to check it. As a rough guide, this is the check of our binding constants. Against 553 binding constants that were measured, or follow from measured constants, ωB97M-V's values with no outer waters were 9.3 powers of ten off on average (185% of their mean size), with a mean error of +9.3.", {"for": ["Cr", "Mo", "W"], "about": "The local approximation can err more for a metal's oxo ions than for other species. On seven such reactions it was within 0.04 eV of canonical CCSD(T) for four, and off by 1.0, 2.2 and 2.3 powers of ten for the rest, the last being for HMnO₄'s pKa with no outer waters, which it puts at −2.0 against the canonical −4.3 (about 50% off)."}], "members": [{"member": "Cr", "note": "[CrO₂(OH)₂] + H₂O₂ ⇌ [CrO₂(O₂)(H₂O)] + H₂O. Its record lists a doubt.", "ωB97M-V": 2.4, "PBE0-D3(BJ)": 1.8, "r²SCAN-D4": 3.0, "LC-ωPBE-D3(BJ)": 2.5, "CCSD(T)": 6.7}, {"member": "Mo", "note": "[MoO₂(OH)₂(H₂O)] + H₂O₂ ⇌ [MoO₂(O₂)(H₂O)₂] + H₂O.", "ωB97M-V": 0.3, "PBE0-D3(BJ)": 0.7, "r²SCAN-D4": 2.7, "LC-ωPBE-D3(BJ)": 0.0, "CCSD(T)": 2.5}, {"member": "Ru", "note": "[RuO(OH)₄] + H₂O₂ ⇌ [RuO(O₂)(OH)₂(H₂O)] + H₂O. For [RuO(O₂)(OH)₂(H₂O)]: Its O₂ has a spin population of 1.0 in ωB97M-V, and so is largely a radical. The centre's oxidation state is only formal. Its record lists a doubt.", "ωB97M-V": 5.0, "PBE0-D3(BJ)": 3.9, "r²SCAN-D4": -1.0, "LC-ωPBE-D3(BJ)": 7.2}, {"member": "W", "note": "[WO₂(OH)₂(H₂O)₂] + H₂O₂ ⇌ [WO(O₂)(OH)₂(H₂O)₂] + H₂O.", "ωB97M-V": 2.6, "PBE0-D3(BJ)": 2.0, "r²SCAN-D4": 4.2, "LC-ωPBE-D3(BJ)": 2.0, "CCSD(T)": 2.7}], "agreement": {"margin": 0.5, "all methods": {"on_each_member's_sign": {"agree": 2, "disagree": 1, "too_close_to_tell": 1}, "on_each_pair's_order": {"agree": 0, "disagree": 4, "too_close_to_tell": 2}}, "PBE0-D3(BJ) against ωB97M-V": {"on_each_member's_sign": {"agree": 3, "disagree": 0, "too_close_to_tell": 1}, "on_each_pair's_order": {"agree": 5, "disagree": 0, "too_close_to_tell": 1}, "mean_difference": -0.475, "mean_absolute_difference_as_percent_of_the_mean_size": 26.2, "mean_absolute_difference_in_changes_between_members_as_percent_of_their_mean_size": 31.5}, "r²SCAN-D4 against ωB97M-V": {"on_each_member's_sign": {"agree": 2, "disagree": 1, "too_close_to_tell": 1}, "on_each_pair's_order": {"agree": 1, "disagree": 3, "too_close_to_tell": 2}, "mean_difference": -0.35, "mean_absolute_difference_as_percent_of_the_mean_size": 102.9, "mean_absolute_difference_in_changes_between_members_as_percent_of_their_mean_size": 183.2}, "LC-ωPBE-D3(BJ) against ωB97M-V": {"on_each_member's_sign": {"agree": 3, "disagree": 0, "too_close_to_tell": 1}, "on_each_pair's_order": {"agree": 5, "disagree": 0, "too_close_to_tell": 1}, "mean_difference": 0.35, "mean_absolute_difference_as_percent_of_the_mean_size": 31.1, "mean_absolute_difference_in_changes_between_members_as_percent_of_their_mean_size": 61.5}, "CCSD(T) against ωB97M-V": {"on_each_member's_sign": {"agree": 2, "disagree": 0, "too_close_to_tell": 1}, "on_each_pair's_order": {"agree": 1, "disagree": 0, "too_close_to_tell": 2}, "mean_difference": 2.2, "mean_absolute_difference_as_percent_of_the_mean_size": 124.5, "mean_absolute_difference_in_changes_between_members_as_percent_of_their_mean_size": 182.6}}}, {"quantity": "the product's shortest bond from the centre to that ligand, in Å", "methods_and_checks": ["B3LYP-D4 in C-PCM water, with no outer waters. Each species' form was chosen by ωB97M-V, allowing for outer waters, and so needn't be its lowest without them, or in another method."], "members": [{"member": "Cr", "note": "In [CrO₂(O₂)(H₂O)].", "B3LYP-D4": 1.793}, {"member": "Mo", "note": "In [MoO₂(O₂)(H₂O)₂].", "B3LYP-D4": 1.95}, {"member": "Ru", "note": "In [RuO(O₂)(OH)₂(H₂O)]. For [RuO(O₂)(OH)₂(H₂O)]: Its O₂ has a spin population of 1.0 in ωB97M-V, and so is largely a radical. The centre's oxidation state is only formal.", "B3LYP-D4": 2.017}, {"member": "W", "note": "In [WO(O₂)(OH)₂(H₂O)₂].", "B3LYP-D4": 1.948}]}]}